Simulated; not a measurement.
{"formula": "Sr2MgAg3As4", "space_group": "P-4m2", "property": "electric field gradients and quadrupole couplings", "method": {"name": "r²SCAN", "program": "dft", "known_error": "In our tests on 74 crystals, 83 quadrupole couplings of various elements lay typically 10% from the measured ones, and within 25% four times in five, though small ones can be far off."}, "notes": ["The gradients are for atoms at rest. Vzz is the tensor's principal value of largest size. A coupling is the size of eQVzz/h, for the isotope's tabulated quadrupole moment Q (Stone, IAEA, INDC(NDS)-0833, 2021). A site's number counts its element's sites in the structure's order."], "caution": "Some of these results are doubtful; see the notes after them.", "structure": {"cell": {"a": 4.503, "c": 11.139}, "sites": [["Sr", "2g", 0, 0.5, 0.2642], ["Mg", "1a", 0, 0, 0], ["Ag", "1b", 0.5, 0.5, 0], ["Ag", "2g", 0, 0.5, 0.6303], ["As", "1c", 0.5, 0.5, 0.5], ["As", "1d", 0, 0, 0.5], ["As", "2g", 0, 0.5, 0.8614]], "relaxed_in": "r²SCAN", "starting_structure": "a calculated one from the Alexandria database"}, "values": {"sites": {"Sr": {"Vzz_1e21_V_per_m2": 1.32, "asymmetry": 0.12, "isotope": "87Sr", "quadrupole_coupling_size_MHz": 9.76, "highest_NQR_line_MHz": 1.63}, "Mg": {"Vzz_1e21_V_per_m2": -0.12, "asymmetry": 0.0, "isotope": "25Mg", "quadrupole_coupling_size_MHz": 0.586, "highest_NQR_line_MHz": 0.176}, "Ag1": {"Vzz_1e21_V_per_m2": -1.1, "asymmetry": 0.0}, "Ag2": {"Vzz_1e21_V_per_m2": -5.44, "asymmetry": 0.02}, "As1": {"Vzz_1e21_V_per_m2": -18.1, "asymmetry": 0.0, "Vzz_axis": "along c", "isotope": "75As", "quadrupole_coupling_size_MHz": 136, "highest_NQR_line_MHz": 68.0}, "As2": {"Vzz_1e21_V_per_m2": -17.8, "asymmetry": 0.0, "Vzz_axis": "along c", "isotope": "75As", "quadrupole_coupling_size_MHz": 134, "highest_NQR_line_MHz": 66.8}, "As3": {"Vzz_1e21_V_per_m2": -5.18, "asymmetry": 0.58, "Vzz_axis": "at right angles to c", "isotope": "75As", "quadrupole_coupling_size_MHz": 39.0, "highest_NQR_line_MHz": 20.6}}}, "ground_state": {"method": "r²SCAN", "program": "dft", "energy_above_hull_meV_per_atom": 82, "magnetic_order": "none"}, "notes_on_the_results": {"notes": ["By Löwdin's projections, As1's p orbital along the axis of Vzz holds 1.45 electrons, and the two across it 1.14 each on average; As2's p orbital along the axis of Vzz holds 1.44 electrons, and the two across it 1.14 each on average; As3's p orbital along the axis of Vzz holds 1.53 electrons, and the two across it 1.45 each on average. These counts move charge from anions to cations, so they compare only between sites with like neighbours, and to about 0.03 electron. In our tests such counts followed large changes of a gradient, but not always those of about 10%.", "At Sr, Mg, Ag1 and Ag2, a coarser mesh of k-points may change the gradient by up to a quarter, or by 0.04 × 10²¹ V/m² where it is small."]}, "run_times": {"this_property": ["r²SCAN single point with electric field gradients (10 atoms, 1,690 k-points): 18 s on 16 vCPUs (AMD EPYC).", "r²SCAN single point with electric field gradients (10 atoms, 784 k-points): 59 s on 4 vCPUs (AMD EPYC).", "r²SCAN single point (10 atoms, 384 k-points): 45 s on 4 vCPUs (AMD EPYC).", "Together these used 12 vCPU-minutes."]}}